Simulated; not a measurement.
{"material": "amorphous SiO₂/largely crystalline HfO₂ with an oxide layer of 50% Nb and 50% P", "family": "dipole layers between amorphous silica and largely crystalline hafnia", "design": {"dopant": "P", "codopant": "Nb", "share": 50}, "added_cations_1e14_per_cm2": {"Nb": 3.63, "P": 3.63}, "method": "Learned potentials made this structure. NEP89 quenched the two films, and PET-MAD relaxed them, and then, with every mass set to 25 u, melted the middle of the stack at 5000 K, held it at 3200 K for 4.5 ps, cooled it to 1400 K in 9 ps and then to 100 K, and relaxed it. r²SCAN at 500 eV (PAW, Γ point, dipole correction) then relaxed it for up to 12 steps, towards 0.12 eV/Å. Atoms tagged 0 stayed where the potentials put them, and those tagged 2 moved as one body. The undoped stacks' and crystalline oxides' values were calculated beforehand in the DFT code, with the same PAW files. A threshold shift is the vacuum step of a blank, which is the same stack with a layer of HfO₂, less this stack's. In trials with P alone, no chain of bonds joined the silica to the hafnia in 3 of 16 cells. The shift of such a cell is that of two separate faces with the oxide between them, and not of a bonded gate stack.", "check_against_measurements": "This method missed its check: for six elements, differences between mean shifts were 0.32 V off, where 0.25 was allowed and predicting no change gives 0.44. That supports a large change's direction, and not its size. The other quantities are unchecked. No measured shift was compared for Nb. No measured shift was compared for P.", "limits": "There is no silicon channel, gate metal or fixed charge, and the layer was put at the interface by hand. The potentials have no explicit long-range electrostatics. PET-MAD's energies favour large dipoles more than r²SCAN's do, so it probably exaggerates differences between layers. The slab's free faces can set its gap. The melt's height is fixed by an assumed volume for each oxide, which the added thickness mostly repeats.", "note": "This is one small glass. Its step scatters from glass to glass by 0.6 to 1.2 V, depending on the layer, so only the mean of many is a prediction. A state's shares are as the DFT code divides it among the atoms, and another division would give other shares.", "zero_of_the_shifts": "The blank only adds HfO₂ to HfO₂, which should shift nothing, yet its vacuum step lies 0.26 ± 0.05 V from that of the stack with no layer, for an unknown cause. So the zero of these shifts is unsure by about that much, and those from the blank were mostly more negative than the measured ones.", "threshold_shift_of_all_cells_V": {"mean": -0.368, "standard_error": 0.099, "cells": 125, "mean_from_the_stack_with_no_layer": -0.098}, "r2SCAN": {"vacuum_step_hafnia_less_silica_eV": -2.778, "slab_gap_eV": 3.133, "highest_filled_state_shares": {"Si": 0.04, "O": 0.95, "Hf": 0.0, "Nb": 0.01, "P": 0.0}, "lowest_empty_state_shares": {"Si": 0.01, "O": 0.37, "Hf": 0.31, "Nb": 0.31, "P": 0.0}, "threshold_shift_V": 0.912, "largest_force_left_eV_per_angstrom": 0.115, "dopants": {"Nb": {"effective_coordination_number": 4.69, "oxygen_bond_angstrom": 1.92, "share_of_its_oxygens_on_Si": 0.39, "share_of_its_oxygens_on_Hf": 0.44}, "P": {"effective_coordination_number": 3.93, "oxygen_bond_angstrom": 1.529, "share_of_its_oxygens_on_Si": 0.25, "share_of_its_oxygens_on_Hf": 0.44}}, "Si_O_Si_bridges": 42, "oxygens_on_one_Si": 12, "O_O_bonds": 0}, "structure_from_the_learned_potentials": {"cell_angstrom": [10.5, 10.5, 30.0], "elements": "Si O O O O Si O Si O O O O O O O O Si O O O O Si Si O Si Si Si Si O O O O O O O O O Si O O O Si Si O O O Si O Si Si Si Si O O Si O O O O O O O Si Si O O Si Si O Si O O O O O O O Hf O O O O O O Hf Hf Hf Hf Hf Hf Hf O O Hf Hf Hf Hf Hf Hf Hf Hf Hf Hf O O O O O Hf O O O Hf O O Hf O O O O O O O O O O O O O Hf O O Hf O O O O O Hf O O O O O O O Nb O Nb O O P O P O O O O O O O P O Nb O O O O P Nb O O", "tags": "0000011001100101111111111000100010000001101111100111010010010100111111102211121211121211122221211111122122122111212211122212221222112222111221121111111111111111111111111111", "positions_angstrom": [[9.438, 1.567, 7.311], [3.667, 6.087, 7.47], [10.252, 8.343, 5.69], [7.912, 2.169, 7.463], [0.241, 3.894, 8.592], [9.648, 1.946, 14.364], [6.279, 2.187, 14.275], [0.986, 3.529, 7.218], [6.335, 0.138, 7.225], [7.067, 5.756, 11.38], [6.08, 10.403, 10.998], [3.45, 8.221, 8.993], [4.907, 9.695, 5.333], [1.444, 2.033, 10.652], [9.073, 8.654, 8.189], [0.936, 5.465, 10.523], [0.805, 5.996, 12.047], [6.451, 2.38, 11.642], [1.666, 5.017, 13.002], [6.625, 2.043, 18.237], [2.11, 10.487, 12.175], [6.444, 7.06, 10.684], [7.273, 2.547, 13.005], [1.472, 7.462, 12.26], [10.165, 4.954, 9.644], [6.342, 1.71, 7.58], [2.511, 9.424, 8.403], [1.383, 8.343, 5.894], [0.203, 3.084, 13.948], [2.467, 2.821, 7.341], [5.47, 8.047, 7.274], [5.261, 2.635, 6.764], [7.877, 4.047, 13.078], [9.355, 0.16, 6.53], [1.267, 4.969, 6.544], [10.402, 2.577, 6.455], [9.43, 6.233, 8.93], [3.481, 10.419, 5.745], [10.253, 1.352, 8.704], [1.74, 10.281, 9.482], [5.446, 6.607, 9.47], [2.72, 5.62, 6.224], [2.576, 1.481, 11.688], [9.07, 4.249, 10.637], [5.904, 1.832, 9.143], [5.612, 7.988, 11.748], [1.73, 3.603, 13.73], [7.583, 8.795, 5.945], [6.082, 9.27, 6.41], [5.602, 1.413, 10.658], [5.914, 9.47, 12.306], [9.192, 7.754, 9.506], [2.229, 6.995, 5.46], [10.234, 0.108, 11.114], [9.071, 9.065, 6.601], [2.196, 9.582, 5.175], [2.414, 3.793, 15.191], [1.453, 8.596, 7.5], [3.56, 4.339, 5.557], [7.712, 7.917, 10.17], [3.37, 10.364, 7.385], [10.356, 8.174, 10.525], [4.518, 7.212, 8.282], [3.714, 2.834, 6.244], [8.605, 1.613, 13.172], [9.712, 5.926, 12.433], [1.697, 3.855, 16.629], [8.421, 5.055, 11.928], [2.664, 2.56, 12.907], [0.579, 0.838, 9.962], [4.021, 1.509, 10.971], [3.457, 1.497, 5.314], [0.266, 9.845, 22.799], [3.771, 2.071, 23.007], [8.727, 2.286, 15.667], [6.626, 7.514, 16.766], [3.314, 9.957, 18.612], [7.269, 0.598, 24.388], [7.222, 7.074, 19.522], [7.265, 9.844, 22.8], [0.261, 1.749, 19.713], [8.597, 9.131, 18.376], [1.972, 3.272, 21.246], [5.517, 7.005, 24.818], [7.405, 5.611, 20.922], [3.769, 0.597, 24.386], [4.969, 0.604, 17.959], [7.27, 9.084, 20.136], [1.645, 0.845, 18.453], [2.017, 8.436, 23.283], [9.018, 3.189, 23.303], [9.016, 4.563, 24.772], [2.019, 1.748, 24.823], [0.364, 7.472, 20.276], [5.518, 8.435, 23.283], [10.175, 0.219, 20.819], [7.162, 2.365, 20.157], [3.702, 2.39, 20.51], [6.956, 5.828, 17.776], [3.562, 6.178, 21.097], [3.726, 9.695, 20.536], [7.267, 5.855, 24.398], [3.767, 5.856, 24.397], [5.478, 8.721, 21.142], [9.017, 7.004, 24.818], [5.516, 9.81, 24.75], [2.327, 8.152, 21.14], [2.015, 4.563, 24.772], [5.519, 3.187, 23.304], [9.466, 5.98, 20.793], [7.246, 9.508, 13.252], [5.592, 3.042, 21.214], [0.267, 5.854, 24.396], [7.761, 7.09, 13.824], [3.766, 4.595, 22.818], [0.268, 0.598, 24.386], [2.479, 0.735, 20.781], [3.403, 1.998, 18.584], [0.516, 5.035, 16.455], [0.266, 4.596, 22.816], [5.517, 4.563, 24.772], [7.268, 4.597, 22.817], [0.614, 9.576, 19.586], [0.268, 2.074, 23.008], [9.02, 9.808, 24.751], [2.016, 7.004, 24.816], [5.119, 0.804, 20.15], [3.768, 7.319, 23.001], [0.267, 7.318, 23.0], [9.018, 8.434, 23.283], [7.22, 4.392, 19.392], [8.862, 3.263, 21.166], [2.019, 3.187, 23.303], [9.019, 1.747, 24.825], [7.267, 7.318, 23.0], [7.27, 2.073, 23.009], [6.743, 0.315, 16.37], [4.356, 9.939, 16.181], [0.21, 4.16, 20.648], [5.52, 1.748, 24.825], [2.019, 9.81, 24.751], [8.175, 0.556, 20.406], [9.183, 8.643, 21.121], [3.763, 9.844, 22.798], [2.498, 0.81, 14.881], [2.61, 4.75, 17.668], [7.487, 9.142, 16.948], [1.502, 5.799, 20.721], [6.902, 2.437, 16.223], [5.485, 6.03, 21.314], [0.015, 0.627, 14.688], [1.266, 10.355, 15.207], [1.185, 10.241, 16.721], [3.769, 5.301, 18.484], [4.851, 1.99, 16.273], [0.432, 6.838, 18.347], [8.898, 5.968, 17.264], [6.974, 4.202, 16.48], [1.249, 2.445, 17.179], [3.545, 6.701, 19.076], [1.343, 9.123, 14.367], [8.248, 8.464, 13.88], [3.848, 4.452, 19.788], [4.405, 0.659, 14.917], [8.552, 8.995, 15.317], [10.322, 4.424, 18.698], [4.838, 10.182, 13.324], [6.127, 9.53, 18.533], [10.284, 5.595, 17.706], [0.618, 9.163, 12.13], [4.999, 5.261, 17.641], [9.553, 8.797, 13.1]]}, "structure_after_r2SCAN": {"cell_angstrom": [10.5, 10.5, 30.0], "elements": "Si O O O O Si O Si O O O O O O O O Si O O O O Si Si O Si Si Si Si O O O O O O O O O Si O O O Si Si O O O Si O Si Si Si Si O O Si O O O O O O O Si Si O O Si Si O Si O O O O O O O Hf O O O O O O Hf Hf Hf Hf Hf Hf Hf O O Hf Hf Hf Hf Hf Hf Hf Hf Hf Hf O O O O O Hf O O O Hf O O Hf O O O O O O O O O O O O O Hf O O Hf O O O O O Hf O O O O O O O Nb O Nb O O P O P O O O O O O O P O Nb O O O O P Nb O O", "tags": "0000011001100101111111111000100010000001101111100111010010010100111111102211121211121211122221211111122122122111212211122212221222112222111221121111111111111111111111111111", "positions_angstrom": [[9.438, 1.567, 7.311], [3.667, 6.087, 7.47], [10.252, 8.343, 5.69], [7.912, 2.169, 7.463], [0.241, 3.894, 8.592], [9.621, 1.863, 14.329], [6.268, 2.118, 14.265], [0.986, 3.529, 7.218], [6.335, 0.138, 7.225], [7.063, 5.717, 11.376], [6.074, 10.353, 10.982], [3.45, 8.221, 8.993], [4.907, 9.695, 5.333], [1.415, 1.996, 10.693], [9.073, 8.654, 8.189], [0.917, 5.449, 10.52], [0.796, 5.917, 12.06], [6.393, 2.327, 11.648], [1.679, 4.901, 12.96], [6.53, 1.983, 18.245], [2.081, 10.414, 12.176], [6.44, 7.022, 10.68], [7.249, 2.49, 12.984], [1.426, 7.392, 12.297], [10.152, 4.945, 9.636], [6.342, 1.71, 7.58], [2.511, 9.424, 8.403], [1.383, 8.343, 5.894], [0.217, 2.964, 13.92], [2.467, 2.821, 7.341], [5.47, 8.047, 7.274], [5.261, 2.635, 6.764], [7.853, 3.985, 13.061], [9.355, 0.16, 6.53], [1.267, 4.969, 6.544], [10.402, 2.577, 6.455], [9.43, 6.233, 8.93], [3.481, 10.419, 5.745], [10.253, 1.352, 8.704], [1.726, 10.265, 9.49], [5.449, 6.591, 9.46], [2.72, 5.62, 6.224], [2.563, 1.401, 11.683], [9.058, 4.221, 10.618], [5.896, 1.806, 9.142], [5.596, 7.935, 11.751], [1.738, 3.501, 13.717], [7.583, 8.795, 5.945], [6.082, 9.27, 6.41], [5.577, 1.359, 10.64], [5.891, 9.422, 12.29], [9.178, 7.744, 9.495], [2.229, 6.995, 5.46], [10.203, 0.072, 11.114], [9.071, 9.065, 6.601], [2.196, 9.582, 5.175], [2.386, 3.731, 15.192], [1.453, 8.596, 7.5], [3.56, 4.339, 5.557], [7.715, 7.89, 10.194], [3.37, 10.364, 7.385], [10.35, 8.154, 10.517], [4.518, 7.212, 8.282], [3.714, 2.834, 6.244], [8.58, 1.551, 13.132], [9.708, 5.835, 12.466], [1.628, 3.786, 16.607], [8.408, 5.0, 11.922], [2.704, 2.436, 12.95], [0.554, 0.812, 9.969], [3.991, 1.422, 10.938], [3.457, 1.497, 5.314], [0.169, 9.776, 22.784], [3.673, 2.002, 22.992], [8.704, 2.243, 15.621], [6.534, 7.448, 16.778], [3.253, 9.9, 18.569], [7.172, 0.53, 24.373], [7.115, 6.991, 19.524], [7.168, 9.776, 22.786], [0.166, 1.648, 19.678], [8.545, 8.995, 18.393], [1.874, 3.195, 21.23], [5.42, 6.937, 24.804], [7.313, 5.529, 20.898], [3.671, 0.528, 24.372], [4.917, 0.549, 17.925], [7.171, 9.003, 20.114], [1.566, 0.774, 18.422], [1.92, 8.367, 23.269], [8.92, 3.12, 23.288], [8.918, 4.494, 24.758], [1.921, 1.68, 24.808], [0.27, 7.399, 20.251], [5.42, 8.367, 23.268], [10.079, 0.14, 20.792], [7.056, 2.281, 20.136], [3.613, 2.325, 20.482], [6.87, 5.745, 17.74], [3.484, 6.121, 21.089], [3.642, 9.63, 20.494], [7.169, 5.786, 24.383], [3.669, 5.787, 24.382], [5.371, 8.644, 21.128], [8.919, 6.936, 24.804], [5.418, 9.741, 24.736], [2.246, 8.088, 21.126], [1.918, 4.494, 24.757], [5.421, 3.119, 23.289], [9.373, 5.922, 20.78], [7.208, 9.448, 13.259], [5.5, 2.976, 21.207], [0.17, 5.786, 24.382], [7.717, 7.021, 13.808], [3.668, 4.527, 22.803], [0.171, 0.53, 24.372], [2.4, 0.664, 20.752], [3.329, 1.934, 18.56], [0.428, 4.943, 16.433], [0.169, 4.528, 22.802], [5.42, 4.495, 24.757], [7.17, 4.529, 22.802], [0.535, 9.487, 19.591], [0.17, 2.005, 22.993], [8.923, 9.739, 24.737], [1.919, 6.936, 24.802], [5.034, 0.742, 20.142], [3.67, 7.25, 22.987], [0.169, 7.25, 22.985], [8.92, 8.366, 23.269], [7.129, 4.316, 19.381], [8.773, 3.192, 21.159], [1.922, 3.119, 23.288], [8.921, 1.679, 24.81], [7.17, 7.25, 22.986], [7.172, 2.005, 22.994], [6.813, 0.286, 16.433], [4.412, 9.888, 16.106], [0.121, 4.097, 20.635], [5.423, 1.679, 24.811], [1.921, 9.742, 24.737], [8.081, 0.479, 20.376], [9.086, 8.576, 21.116], [3.665, 9.775, 22.784], [2.415, 0.729, 14.939], [2.509, 4.677, 17.679], [7.451, 9.052, 16.951], [1.41, 5.734, 20.716], [6.881, 2.336, 16.192], [5.397, 5.967, 21.332], [-0.059, 0.521, 14.691], [1.192, 10.257, 15.22], [1.086, 10.138, 16.736], [3.681, 5.229, 18.474], [4.821, 1.914, 16.237], [0.373, 6.747, 18.33], [8.823, 5.914, 17.263], [6.933, 4.104, 16.509], [1.181, 2.372, 17.157], [3.462, 6.628, 19.065], [1.303, 9.031, 14.388], [8.211, 8.394, 13.865], [3.758, 4.383, 19.781], [4.32, 0.629, 14.855], [8.496, 8.901, 15.318], [10.232, 4.352, 18.688], [4.798, 10.147, 13.286], [6.066, 9.473, 18.521], [10.207, 5.517, 17.686], [0.583, 9.096, 12.103], [4.908, 5.175, 17.631], [9.515, 8.73, 13.097]]}, "run_times": ["melt and quench of 2 cells with the learned potential PET-MAD, 64 runs (172 atoms): 2,159 to 6,848 s each on 4 vCPUs (AMD EPYC, Intel Xeon).", "r²SCAN relaxation, 127 runs (172 atoms): 137 to 785 s each on 16 vCPUs (AMD EPYC, Intel Xeon).", "HSE06 single point, 4 runs (172 atoms): 536 to 922 s each on 16 vCPUs (AMD EPYC, Intel Xeon)."]}